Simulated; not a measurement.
{"material": "amorphous SiO₂/largely crystalline HfO₂ with an oxide layer of 75% Mg and 25% Sc", "family": "dipole layers between amorphous silica and largely crystalline hafnia", "design": {"dopant": "Mg", "codopant": "Sc", "share": 25}, "added_cations_1e14_per_cm2": {"Mg": 5.44, "Sc": 1.81}, "method": "Learned potentials made this structure. NEP89 quenched the two films, and PET-MAD relaxed them, and then, with every mass set to 25 u, melted the middle of the stack at 5000 K, held it at 3200 K for 4.5 ps, cooled it to 1400 K in 9 ps and then to 100 K, and relaxed it. r²SCAN at 500 eV (PAW, Γ point, dipole correction) then relaxed it for up to 12 steps, towards 0.12 eV/Å. Atoms tagged 0 stayed where the potentials put them, and those tagged 2 moved as one body. The undoped stacks' and crystalline oxides' values were calculated beforehand in the DFT code, with the same PAW files. A threshold shift is the vacuum step of a blank, which is the same stack with a layer of HfO₂, less this stack's.", "check_against_measurements": "This method missed its check: for six elements, differences between mean shifts were 0.32 V off, where 0.25 was allowed and predicting no change gives 0.44. That supports a large change's direction, and not its size. The other quantities are unchecked. Measured with Sc alone, in other stacks: −0.05 V for a whole film of its oxide, with fixed charge taken out (Adachi et al., ECS Transactions 11(4), 157, 2007).", "limits": "There is no silicon channel, gate metal or fixed charge, and the layer was put at the interface by hand. The potentials have no explicit long-range electrostatics. PET-MAD's energies favour large dipoles more than r²SCAN's do, so it probably exaggerates differences between layers. The slab's free faces can set its gap. The melt's height is fixed by an assumed volume for each oxide, which the added thickness mostly repeats.", "note": "This is one small glass. Its step scatters from glass to glass by 0.6 to 1.2 V, depending on the layer, so only the mean of many is a prediction. A state's shares are as the DFT code divides it among the atoms, and another division would give other shares.", "zero_of_the_shifts": "The blank only adds HfO₂ to HfO₂, which should shift nothing, yet its vacuum step lies 0.26 ± 0.05 V from that of the stack with no layer, for an unknown cause. So the zero of these shifts is unsure by about that much, and those from the blank were mostly more negative than the measured ones.", "threshold_shift_of_all_cells_V": {"mean": -0.385, "standard_error": 0.079, "cells": 128, "mean_from_the_stack_with_no_layer": -0.121}, "r2SCAN": {"vacuum_step_hafnia_less_silica_eV": -0.338, "slab_gap_eV": 4.062, "highest_filled_state_shares": {"Si": 0.0, "O": 0.95, "Hf": 0.04, "Mg": 0.0, "Sc": 0.0}, "lowest_empty_state_shares": {"Si": 0.1, "O": 0.61, "Hf": 0.15, "Mg": 0.04, "Sc": 0.09}, "threshold_shift_V": -1.594, "largest_force_left_eV_per_angstrom": 0.112, "dopants": {"Mg": {"effective_coordination_number": 3.93, "oxygen_bond_angstrom": 1.987, "share_of_its_oxygens_on_Si": 0.43, "share_of_its_oxygens_on_Hf": 0.65}, "Sc": {"effective_coordination_number": 4.12, "oxygen_bond_angstrom": 2.049, "share_of_its_oxygens_on_Si": 0.4, "share_of_its_oxygens_on_Hf": 0.8}}, "Si_O_Si_bridges": 39, "oxygens_on_one_Si": 18, "O_O_bonds": 0}, "structure_from_the_learned_potentials": {"cell_angstrom": [10.5, 10.5, 28.0], "elements": "Si O O O O Si Si O O O Si O Si O O Si Si O Si Si O O O O O O O Si O O Si O O O O O O O Si O Si Si O O Si O Si O O O O Si O O O O Si O O O Si O O Si O O Si O O Si Si Si O Hf Hf O O O O O O O O Hf O Hf O O O O O Hf O Hf O Hf O O O O O Hf Hf O O Hf Hf O O O O O Hf Hf O O O O Hf Hf O O O O Hf Hf O O O O Hf Hf O O Hf Hf O Hf Hf O O O Hf O Mg O O Sc Mg Mg Sc O O O Mg O O O Mg Mg O", "tags": "00000101101101110010101010110010110000110110010101101101111000011010010022122212111111222121212112212111221211122211112212211211122222211221221111111111111111111", "positions_angstrom": [[2.89, 8.423, 5.719], [7.888, 6.806, 6.067], [8.286, 2.009, 7.045], [9.665, 8.575, 5.571], [4.387, 8.602, 5.143], [7.643, 2.034, 11.379], [6.776, 9.222, 8.6], [4.272, 3.339, 9.737], [9.107, 4.494, 13.984], [8.072, 8.752, 7.736], [3.342, 8.412, 11.05], [2.277, 8.136, 9.793], [1.938, 3.24, 6.786], [6.746, 8.872, 12.576], [9.377, 9.524, 13.401], [8.36, 5.993, 9.821], [1.843, 8.073, 8.26], [3.144, 2.26, 6.306], [7.8, 9.89, 13.236], [1.388, 6.0, 6.26], [6.32, 1.896, 10.409], [4.971, 0.527, 5.553], [2.213, 4.516, 10.752], [1.742, 9.541, 5.361], [8.903, 5.056, 11.1], [8.966, 5.626, 8.255], [8.82, 7.461, 10.134], [8.253, 4.691, 12.557], [0.643, 9.047, 7.719], [0.4, 2.81, 6.481], [10.426, 1.312, 10.185], [2.182, 4.626, 6.023], [3.342, 6.711, 15.873], [7.47, 3.281, 12.348], [7.006, 9.18, 5.308], [5.868, 2.868, 5.998], [1.496, 6.551, 7.792], [10.315, 5.756, 5.963], [3.013, 5.146, 15.576], [5.93, 7.948, 9.254], [8.16, 8.385, 6.142], [6.07, 0.308, 15.58], [7.485, 0.695, 12.283], [10.125, 0.452, 6.091], [8.85, 5.644, 6.632], [1.217, 2.088, 10.716], [0.329, 9.528, 6.181], [2.385, 8.393, 12.343], [4.987, 1.571, 8.057], [7.187, 5.753, 13.148], [3.351, 2.593, 12.214], [9.874, 1.693, 7.063], [4.2, 9.721, 10.864], [2.632, 0.377, 13.778], [2.157, 7.042, 5.283], [5.312, 1.482, 14.757], [5.298, 6.57, 9.815], [4.04, 5.727, 9.084], [7.397, 10.101, 9.743], [5.635, 9.435, 7.473], [4.702, 1.822, 6.464], [6.578, 3.609, 8.359], [3.113, 8.473, 7.336], [1.949, 3.178, 11.678], [9.049, 2.072, 10.628], [1.97, 3.516, 8.37], [3.077, 4.365, 9.389], [10.328, 1.296, 8.547], [8.047, 4.34, 6.167], [5.557, 2.616, 9.161], [7.188, 3.207, 6.889], [5.518, 9.542, 5.86], [3.41, 2.193, 21.029], [10.409, 0.722, 22.422], [3.434, 5.07, 18.815], [6.905, 2.192, 21.034], [5.154, 4.68, 22.799], [5.16, 7.121, 22.85], [7.6, 3.781, 16.641], [5.161, 9.929, 22.795], [10.487, 10.308, 10.774], [5.045, 9.543, 15.584], [8.614, 8.739, 19.229], [3.242, 10.186, 18.698], [5.864, 6.919, 14.924], [8.636, 2.1, 17.363], [10.406, 4.72, 20.842], [10.404, 7.444, 21.037], [10.414, 9.971, 20.838], [8.664, 0.741, 18.892], [1.662, 9.926, 22.793], [5.157, 7.664, 16.73], [3.406, 4.721, 20.843], [2.013, 2.409, 17.476], [10.407, 2.195, 21.036], [7.12, 4.654, 18.547], [1.041, 9.029, 14.836], [3.407, 7.441, 21.039], [8.655, 4.68, 22.797], [1.294, 0.764, 18.419], [6.911, 7.439, 21.031], [0.363, 3.711, 14.812], [7.435, 5.706, 15.323], [3.177, 4.236, 16.969], [1.661, 1.868, 22.845], [3.41, 0.722, 22.42], [3.551, 2.214, 14.125], [8.653, 7.124, 22.857], [10.4, 8.317, 17.298], [0.982, 3.405, 12.952], [4.201, 6.792, 18.331], [3.413, 9.966, 20.838], [6.908, 5.974, 22.426], [8.656, 3.31, 21.324], [5.201, 3.965, 19.142], [5.105, 9.401, 19.102], [6.504, 6.044, 17.152], [8.569, 3.261, 19.063], [6.906, 0.724, 22.425], [8.657, 8.56, 21.322], [6.75, 0.847, 17.012], [1.655, 4.676, 22.798], [8.661, 9.933, 22.79], [10.362, 3.03, 16.764], [9.692, 9.068, 15.484], [1.656, 8.557, 21.321], [8.717, 7.165, 15.62], [1.643, 8.822, 19.199], [6.94, 8.6, 17.28], [5.155, 1.873, 22.852], [5.156, 3.312, 21.324], [5.16, 8.558, 21.323], [1.651, 7.118, 22.851], [6.908, 9.97, 20.841], [10.402, 5.972, 22.427], [7.009, 9.987, 18.682], [1.747, 3.492, 19.153], [1.658, 3.31, 21.322], [3.404, 5.972, 22.429], [1.563, 5.961, 18.537], [8.655, 1.872, 22.851], [6.908, 4.717, 20.843], [10.299, 9.937, 18.641], [3.662, 1.353, 17.715], [9.295, 9.185, 9.698], [3.155, 9.024, 17.076], [6.684, 5.719, 10.005], [1.833, 7.531, 17.492], [8.502, 7.41, 17.724], [10.462, 4.848, 18.895], [1.171, 9.792, 12.922], [1.373, 5.248, 15.324], [9.617, 0.221, 16.624], [7.455, 10.28, 14.786], [5.869, 7.178, 12.971], [8.763, 5.79, 18.623], [4.526, 7.112, 11.226], [3.774, 4.279, 14.464], [3.024, 9.539, 15.178], [5.992, 10.156, 11.176], [1.925, 2.416, 15.389]]}, "structure_after_r2SCAN": {"cell_angstrom": [10.5, 10.5, 28.0], "elements": "Si O O O O Si Si O O O Si O Si O O Si Si O Si Si O O O O O O O Si O O Si O O O O O O O Si O Si Si O O Si O Si O O O O Si O O O O Si O O O Si O O Si O O Si O O Si Si Si O Hf Hf O O O O O O O O Hf O Hf O O O O O Hf O Hf O Hf O O O O O Hf Hf O O Hf Hf O O O O O Hf Hf O O O O Hf Hf O O O O Hf Hf O O O O Hf Hf O O Hf Hf O Hf Hf O O O Hf O Mg O O Sc Mg Mg Sc O O O Mg O O O Mg Mg O", "tags": "00000101101101110010101010110010110000110110010101101101111000011010010022122212111111222121212112212111221211122211112212211211122222211221221111111111111111111", "positions_angstrom": [[2.89, 8.423, 5.719], [7.888, 6.806, 6.067], [8.286, 2.009, 7.045], [9.665, 8.575, 5.571], [4.387, 8.602, 5.143], [7.534, 2.149, 11.33], [6.776, 9.222, 8.6], [4.232, 3.432, 9.69], [8.832, 4.694, 13.933], [8.072, 8.752, 7.736], [3.25, 8.509, 11.031], [2.183, 8.164, 9.803], [1.938, 3.24, 6.786], [6.553, 9.006, 12.444], [9.17, 9.614, 13.264], [8.291, 6.05, 9.779], [1.843, 8.073, 8.26], [3.144, 2.26, 6.306], [7.605, 9.991, 13.132], [1.388, 6.0, 6.26], [6.204, 1.934, 10.388], [4.971, 0.527, 5.553], [2.12, 4.701, 10.647], [1.742, 9.541, 5.361], [8.802, 5.152, 11.078], [8.966, 5.626, 8.255], [8.723, 7.53, 10.071], [8.037, 4.849, 12.491], [0.643, 9.047, 7.719], [0.4, 2.81, 6.481], [10.335, 1.431, 10.174], [2.182, 4.626, 6.023], [3.063, 6.991, 15.662], [7.307, 3.416, 12.254], [7.006, 9.18, 5.308], [5.868, 2.868, 5.998], [1.496, 6.551, 7.792], [10.315, 5.756, 5.963], [2.734, 5.422, 15.394], [5.896, 8.013, 9.284], [8.16, 8.385, 6.142], [5.83, 0.517, 15.383], [7.373, 0.825, 12.225], [10.125, 0.452, 6.091], [8.85, 5.644, 6.632], [1.083, 2.278, 10.649], [0.329, 9.528, 6.181], [2.338, 8.551, 12.352], [4.987, 1.571, 8.057], [6.936, 5.91, 13.0], [3.153, 2.815, 12.138], [9.874, 1.693, 7.063], [4.089, 9.813, 10.76], [2.35, 0.616, 13.643], [2.157, 7.042, 5.283], [5.12, 1.69, 14.517], [5.23, 6.636, 9.782], [3.995, 5.808, 9.007], [7.363, 10.172, 9.706], [5.635, 9.435, 7.473], [4.702, 1.822, 6.464], [6.578, 3.609, 8.359], [3.113, 8.473, 7.336], [1.761, 3.406, 11.599], [8.927, 2.171, 10.548], [1.97, 3.516, 8.37], [3.033, 4.453, 9.342], [10.328, 1.296, 8.547], [8.047, 4.34, 6.167], [5.496, 2.67, 9.131], [7.188, 3.207, 6.889], [5.518, 9.542, 5.86], [3.059, 2.547, 20.843], [10.058, 1.076, 22.236], [3.098, 5.374, 18.636], [6.555, 2.546, 20.848], [4.804, 5.034, 22.613], [4.81, 7.475, 22.664], [7.271, 4.082, 16.461], [4.811, 10.283, 22.609], [10.415, 10.448, 10.826], [4.781, 9.779, 15.369], [8.276, 9.061, 19.044], [2.921, 10.488, 18.51], [5.586, 7.121, 14.779], [8.313, 2.402, 17.187], [10.056, 5.074, 20.656], [10.053, 7.798, 20.851], [10.064, 10.326, 20.652], [8.339, 1.053, 18.7], [1.311, 10.281, 22.607], [4.87, 7.924, 16.557], [3.056, 5.075, 20.657], [1.694, 2.694, 17.319], [10.057, 2.549, 20.85], [6.782, 4.954, 18.401], [0.802, 9.221, 14.74], [3.057, 7.796, 20.853], [8.305, 5.034, 22.612], [0.974, 1.07, 18.254], [6.561, 7.794, 20.845], [0.121, 3.951, 14.674], [7.163, 5.921, 15.206], [2.862, 4.529, 16.796], [1.311, 2.222, 22.659], [3.06, 1.076, 22.234], [3.318, 2.439, 14.034], [8.303, 7.478, 22.671], [10.078, 8.574, 17.167], [0.725, 3.683, 12.793], [3.861, 7.087, 18.134], [3.063, 10.32, 20.652], [6.557, 6.328, 22.24], [8.305, 3.664, 21.138], [4.857, 4.268, 18.969], [4.78, 9.706, 18.923], [6.223, 6.358, 17.021], [8.208, 3.553, 18.876], [6.556, 1.078, 22.239], [8.306, 8.914, 21.136], [6.455, 1.123, 16.798], [1.304, 5.03, 22.612], [8.311, 10.287, 22.604], [10.056, 3.294, 16.587], [9.434, 9.294, 15.372], [1.306, 8.912, 21.136], [8.426, 7.401, 15.481], [1.318, 9.139, 19.004], [6.628, 8.908, 17.099], [4.805, 2.227, 22.666], [4.806, 3.666, 21.138], [4.81, 8.912, 21.137], [1.301, 7.473, 22.665], [6.558, 10.324, 20.655], [10.052, 6.326, 22.241], [6.682, 10.296, 18.498], [1.41, 3.814, 18.97], [1.308, 3.664, 21.136], [3.054, 6.326, 22.243], [1.236, 6.277, 18.332], [8.305, 2.227, 22.665], [6.558, 5.072, 20.657], [9.977, 10.241, 18.471], [3.35, 1.649, 17.514], [9.238, 9.273, 9.784], [2.89, 9.314, 16.902], [6.611, 5.763, 9.918], [1.537, 7.84, 17.303], [8.154, 7.693, 17.577], [10.145, 5.191, 18.718], [0.984, 9.917, 12.822], [1.098, 5.513, 15.126], [9.332, 0.48, 16.452], [7.234, 10.416, 14.661], [5.63, 7.34, 12.864], [8.425, 6.088, 18.495], [4.409, 7.19, 11.161], [3.509, 4.514, 14.317], [2.786, 9.741, 14.998], [5.862, 10.323, 11.063], [1.651, 2.66, 15.232]]}, "run_times": ["melt and quench of 2 cells with the learned potential PET-MAD, 64 runs (161 atoms): 1,972 to 5,791 s each on 4 vCPUs (AMD EPYC, Intel Xeon).", "r²SCAN relaxation, 128 runs (161 atoms): 85 to 767 s each on 16 vCPUs (AMD EPYC, Intel Xeon).", "HSE06 single point, 4 runs (161 atoms): 411 to 1,130 s each on 16 vCPUs (AMD EPYC, Intel Xeon)."]}